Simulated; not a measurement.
{"formula": "Ga5O7(OH)", "space_group": "P6_3mc", "property": "band gap under pressure", "method": {"name": "r²SCAN, from cells of slightly less and more volume with the shape and atoms relaxed, at 0 K", "program": "dft", "known_error": "In our tests of r²SCAN on nine mostly stiff crystals without moments, the gap's dE/d ln V was on average 1.0 eV from the measured one and its dE/dP 7 meV per GPa, though a soft crystal's error per GPa can be many times that."}, "notes": ["The remaining notes are on the crystal's structure and ground state.", "The gap in r²SCAN is typically 20 to 30% too narrow, by our tests."], "structure": {"cell": {"a": 5.824, "c": 9.063}, "sites": [["Ga", "2b", "1/3", "2/3", 0], ["Ga", "2b", "1/3", "2/3", 0.3829], ["Ga", "6c", 0.1661, 0.8339, 0.6795], ["O", "2a", 0, 0, 0.0579], ["O", "2b", "1/3", "2/3", 0.7912], ["O", "6c", 0.165, 0.835, 0.2826], ["O", "6c", 0.4849, 0.5151, 0.5433], ["H", "2a", 0, 0, 0.4502]], "relaxed_in": "r²SCAN", "starting_structure": "a calculated one from the Materials Cloud three-dimensional crystals database, as copied in the data set Massive Atomic Diversity"}, "values": {"gap_slope_with_pressure_meV_per_GPa": 51.0, "gap_slope_with_log_volume_eV": -9.82, "least_direct_gap_slope_with_log_volume_eV": -9.82, "hydrostatic_bulk_modulus_GPa": 193}, "ground_state": {"method": "r²SCAN", "program": "dft", "energy_above_hull_meV_per_atom": 10, "band_gap_eV": 3.21, "magnetic_order": "none"}, "notes_on_the_results": {"notes": ["With 2% less and more volume (steps of 0.02 in ln V), and the shape and atoms relaxed, the pressure changes by +4.03 and −3.68 GPa, which is a bulk modulus of 193 GPa. Each 1% of volume changes a by 0.28% and c by 0.44%.", "The r²SCAN gap changes by +198 meV when squeezed and by −195 meV when stretched, so dE/d ln V is −9.82 eV and dE/dP is 51.0 meV per GPa.", "The gap stays direct, so the least direct gap has nearly the same slope."]}, "run_times": {"this_property": ["r²SCAN relaxation in a fixed cell, 5 runs (28 atoms, 196 k-points): from 13 s (1 step) to 26 s (5 steps) on 16 vCPUs (AMD EPYC), summing to 1.8 min.", "r²SCAN single point with band energies, 3 runs (28 atoms, 48 k-points, bands at 30 k-points): 9 to 12 s each on 16 vCPUs (AMD EPYC), summing to 32 s.", "Together these used 37 vCPU-minutes."]}}